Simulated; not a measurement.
{"formula": "ZrTi3Sb2As2", "space_group": "P3m1", "property": "orbital make-up of the electronic states", "method": {"name": "r²SCAN, with Löwdin's projections of the states", "program": "our DFT code", "known_error": "In our tests on 61 crystals, our DFT code and VASP agreed within 0.05 eV on a centre and 1 point on a share nine times in ten, but another choice of orbitals often changes a share by 10 to 60% of itself, and typically moves a centre by 0.1 eV, or by 0.3 for an early metal's d and 0.7 for a metal's p."}, "notes": ["Our DFT code projects the states on free atoms' orbitals, made orthogonal by Löwdin's method, and our own script averages over energy, so counts and shares are approximate.", "A shell's centre is the mean energy of the middle 80% of its filled states, over all its element's atoms, and its marks are the means around their 10% and 90% points. Its count includes its share of the bonds, so a formally empty shell has one too.", "Energies are from the Fermi level, and states are counted down to −17 eV. A shell may have gaps between its marks, so its centre is a mean and needn't be a level. Weight in a distant band can pull a mark far out, and the centre too.", "Densities of states are of both spins, and are converged to about 5%, except beside narrow peaks and in dips. Those at the Fermi level are averaged over about 0.1 eV, so beside a steep edge they take in its tail.", "The rest of the states lies in shells that aren't named, such as most elements' outer s, or in no orbital, as between the atoms. Most metals' empty p shells aren't projected on, so their neighbours' counts and shares take in part of that weight.", "These states are calculated without spin–orbit coupling, which would split Sb 5p."], "values": {"filled_shells": {"Zr 4d": {"electrons_per_atom": 3.2, "centre_eV": -2.7, "lower_mark_eV": null, "upper_mark_eV": -0.5}, "Ti 3d": {"electrons_per_atom": 3.0, "centre_eV": -2.17, "lower_mark_eV": -5.6, "upper_mark_eV": -0.3}, "Sb 5s": {"electrons_per_atom": 1.6, "centre_eV": -9.78, "lower_mark_eV": -10.6, "upper_mark_eV": -7.6}, "Sb 5p": {"electrons_per_atom": 3.7, "centre_eV": -3.05, "lower_mark_eV": -5.1, "upper_mark_eV": -1.3}, "As 4s": {"electrons_per_atom": 1.5, "centre_eV": -11.93, "lower_mark_eV": -12.6, "upper_mark_eV": -10.3}, "As 4p": {"electrons_per_atom": 3.8, "centre_eV": -3.96, "lower_mark_eV": -5.5, "upper_mark_eV": -2.6}}, "states_at_the_fermi_level_per_eV_per_atom": 0.38, "mean_states_per_eV_per_atom_in_ranges_from_the_fermi_level": {"−1.5 to 0 eV": 0.47, "−0.3 to 0 eV": 0.42, "0 to 0.3 eV": 0.38, "0 to 1.5 eV": 1.08}, "shares_at_the_fermi_level_percent": {"Ti 3d": 75, "Zr 4d": 17, "Sb 5p": 3, "As 4p": 2, "the rest": 4}, "states_at_the_fermi_level_per_eV_per_atom_of_its_element": {"Zr 4d": 0.51, "Ti 3d": 0.77, "Sb 5s": 0.005, "Sb 5p": 0.043, "As 4s": 0.001, "As 4p": 0.025}}, "structure": {"cell": {"a": 3.797, "c": 12.772}, "sites": [["Zr", "1a", 0, 0, 0], ["Ti", "1a", 0, 0, 0.293], ["Ti", "1b", "1/3", "2/3", 0.4993], ["Ti", "1b", "1/3", "2/3", 0.7793], ["Sb", "1a", 0, 0, 0.6391], ["Sb", "1b", "1/3", "2/3", 0.154], ["As", "1c", "2/3", "1/3", 0.3962], ["As", "1c", "2/3", "1/3", 0.8802]], "relaxed_in": "r²SCAN", "starting_structure": "a calculated one from the Open Quantum Materials Database"}, "ground_state": {"method": "r²SCAN", "program": "our DFT code", "energy_above_hull_meV_per_atom": 6, "magnetic_order": "none"}, "notes_on_the_results": {"notes": ["Part of Zr 4d lies far down, among the s bands, which pull its lower mark down to −7.3 eV, so that isn't given as a value.", "Within 1.5 eV of the Fermi level the density of states, per eV and atom and averaged over about 0.1 eV, is highest (2.23) at +1.40 eV. Within 1.5 eV of the Fermi level it is lowest (0.33) at −1.25 eV."]}, "run_times": {"this_property": ["Our DFT code, r²SCAN single point with density of states (8 atoms, 363 k-points, 2,400-point k-mesh for the density of states): 32 s on 16 vCPUs (AMD EPYC)."]}}